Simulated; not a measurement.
{"formula": "AsOCl", "space_group": "P2_1/c", "property": "electric field gradients and quadrupole couplings", "method": {"name": "r²SCAN+rVV10", "program": "dft", "known_error": "In our tests on 74 crystals, 83 quadrupole couplings of various elements lay typically 10% from the measured ones, and within 25% four times in five, though small ones can be far off."}, "notes": ["The gradients are for atoms at rest. Vzz is the tensor's principal value of largest size. A coupling is the size of eQVzz/h, for the isotope's tabulated quadrupole moment Q (Stone, IAEA, INDC(NDS)-0833, 2021).", "The remaining notes are on the crystal's structure and ground state.", "The gap in r²SCAN+rVV10 is typically 20 to 30% too narrow, by our tests."], "caution": "The crystal's structure or ground state is in some doubt; see the notes after the results.", "values": {"sites": {"As": {"Vzz_1e21_V_per_m2": -25.2, "asymmetry": 0.02, "isotope": "75As", "quadrupole_coupling_size_MHz": 190, "highest_NQR_line_MHz": 94.8}, "O": {"Vzz_1e21_V_per_m2": 12.1, "asymmetry": 0.54, "isotope": "17O", "quadrupole_coupling_size_MHz": 7.49, "highest_NQR_line_MHz": 2.14}, "Cl": {"Vzz_1e21_V_per_m2": 21.7, "asymmetry": 0.11, "Vzz_axis": "towards a neighbouring As", "isotope": "35Cl", "quadrupole_coupling_size_MHz": 42.8, "highest_NQR_line_MHz": 21.5}}}, "structure": {"cell": {"a": 6.075, "b": 4.478, "c": 10.89, "beta": 118.72}, "sites": [["As", "4e", 0.2102, 0.2019, 0.3085], ["O", "4e", 0.1121, 0.6774, 0.7783], ["Cl", "4e", 0.2739, 0.2391, 0.5293]], "relaxed_in": "r²SCAN+rVV10", "starting_structure": "a calculated one, made by putting other elements into a structure from the Materials Project or the Crystallography Open Database and relaxing it with the learned potential PET-OMat"}, "ground_state": {"method": "r²SCAN+rVV10", "program": "dft", "energy_above_hull_meV_per_atom": 5, "magnetic_order": "none"}, "notes_on_the_results": {"notes": ["Among the atoms of Cl, Vzz lies along 2 different directions.", "By Löwdin's projections, Cl's p orbital along the axis of Vzz holds 1.51 electrons, and the two across it 1.93 each on average. These counts move charge from anions to cations, so they compare only between sites with like neighbours, and to about 0.03 electron. In our tests such counts followed large changes of a gradient, but not always those of about 10%.", "The remaining notes are on the crystal's structure and ground state.", "The crystal's relaxation moved far from the starting structure.", "The crystal lies 5 meV per atom above another structure of this formula, one from Alexandria in space group C2."]}, "run_times": {"this_property": ["r²SCAN+rVV10 single point with electric field gradients (12 atoms, 150 k-points): 8 s on 16 vCPUs (AMD EPYC).", "r²SCAN+rVV10 single point (12 atoms, 150 k-points): 6 s on 16 vCPUs (AMD EPYC).", "Together these used 3.7 vCPU-minutes."]}}